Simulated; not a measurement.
{"formula": "Ca3AsN", "space_group": "Pnma", "property": "point defect", "of": {"defect": "interstitial N"}, "method": {"name": "DD-RSH-CAM supercell at one k-point, with the atoms held where r²SCAN left them after a search in PBEsol, and corrected for its size", "program": "VASP 6.6.1, with our DFT code for the band gap and the permittivities, and pydefect 0.10.1 for the correction"}, "notes": ["Charges from +3 to −3 were calculated, in a supercell of 60 atoms whose images lie 9.5 Å apart. There, at one mean-value k-point, away from Γ, VASP relaxed 24 defect structures with PBEsol, and then, with r²SCAN, the best at each charge that the defect held. A relaxation stops, often at its first step in the second functional, once it is predicted to gain under 4 meV more in the first or 8 meV in the second, and that gain is counted. One that runs out of steps may have up to 50 meV left. The size correction (after Kumagai and Oba) uses a static permittivity of 23 to 26 by axis.", "Each charge's spin was chosen at a k-point that splits degenerate levels, and in PBEsol unless another came close there, so a higher one may be the true one. Only its likeliest places were calculated, so a lower one may have been missed. Only the nearest neighbours are listed, so longer bonds may be left out.", "The remaining notes are on the crystal's structure and ground state.", "The gap in r²SCAN is typically 20 to 30% too narrow, by our tests."], "caution": "Some of these results are doubtful; see the notes after them.", "values": {"host_band_gap_eV": 1.92, "stable_charges": [1, -1], "further_charges_may_be_stable": true, "transition_levels": [{"charges": "+1/-1", "above_valence_band_eV": 0.75, "below_conduction_band_eV": 1.17}]}, "structure": {"cell": {"a": 6.699, "b": 9.502, "c": 6.701}, "sites": [["Ca", "4c", 0.0062, 0.25, 0.0396], ["Ca", "8d", 0.2186, 0.0204, 0.7186], ["As", "4c", 0.4834, 0.25, -0.0019], ["N", "4a", 0, 0, 0]], "relaxed_in": "r²SCAN", "starting_structure": "a measured one from the Crystallography Open Database"}, "ground_state": {"method": "r²SCAN", "program": "our DFT code", "energy_above_hull_meV_per_atom": 0, "magnetic_order": "none"}, "notes_on_the_results": {"notes": ["VASP then ran DD-RSH-CAM on six of the defect's structures and on the perfect cell, with the atoms held. Those are the states that were stable in r²SCAN or might become so, and the hybrid hasn't tested any other charge. The valence-band top is the perfect cell's highest level, moved by r²SCAN's step from its k-point to the true top, and the gap of 1.9 eV is DD-RSH-CAM's by our DFT code. DD-RSH-CAM's share of exact exchange falls from 100% at short range to 14% at long range, which is the inverse of the crystal's electronic permittivity, and is half way between at 0.4 Å.", "As the Fermi level rises through the gap, the defect's charge goes from +1 to −1. (+1/−1) lies 0.75 eV above the valence-band top and 1.17 eV below the conduction-band bottom. It takes more than one electron at once, but there the charge 0 lies 0.05 eV higher, so near that a negative U isn't shown.", "Counting from the valence-band top, the study from r²SCAN's energies, in HSE06's gap of 1.7 eV, has (+1/−1) at 0.29 eV. That puts (+1/−1) 1.41 eV below HSE06's conduction-band bottom.", "At a charge of −1, it has 1 As at 1.93 Å and 1 Ca at 2.30 Å. At a charge of +1, with two unpaired electrons and 84% of the atoms' spin on two N, it has 1 N at 1.25 Å.", "In DD-RSH-CAM some of the charge is in a band at a charge of +2, so that state is left out.", "At a charge of 0, DD-RSH-CAM leaves a force of 1.2 eV/Å, net of any in the perfect cell, on an atom of a localised state that misses being stable by 0.05 eV, so that state might gain up to some tenths of an eV by relaxing.", "At a charge of +3 at least one starting structure didn't settle, or rearranged the whole cell, and is left out."], "on_the_method": {"known_error": "This sort of defect wasn't checked systematically, but donors' levels deeper than 0.1 eV were 0.4 eV from measured ones on average, and anion vacancies' 0.2 eV."}}, "run_times": {"this_property": ["Our DFT code, r²SCAN DFPT permittivity and Born charges with their ground state (20 atoms, 72 k-points, further k-points of its own for the field's response): 90 s on 16 vCPUs (AMD EPYC).", "Our DFT code, RPA@r²SCAN dielectric matrix at one q-point with its ground state (20 atoms, 2 k-points, 1,780 empty bands, 150 eV screening cutoff): 87 s on 16 vCPUs (Intel Xeon).", "Our DFT code, DD-RSH-CAM single point (20 atoms, 32 k-points): 65 s on 32 vCPUs (AMD EPYC).", "Our DFT code, r²SCAN single point (20 atoms, 24 k-points): 12 s on 4 vCPUs (Intel Xeon).", "Our DFT code, HSE06 single point (20 atoms, 32 k-points): 69 s on 32 vCPUs (Intel Xeon).", "Our DFT code, r²SCAN single point with band energies (20 atoms, 54 k-points, bands at 4 k-points): 23 s on 4 vCPUs (Intel Xeon).", "Our DFT code, r²SCAN DFPT Γ-point phonons, permittivity and Born charges with their ground state (20 atoms, 72 k-points, further k-points of its own for the field's response): 3.4 min on 16 vCPUs (AMD EPYC).", "pydefect, finite-size charge corrections, 36 runs: 2 to 4 s each on 4 vCPUs, summing to 93 s.", "Its runs, timed or not, include those on the perfect crystal, and the semilocal search for the defect's structures."]}}